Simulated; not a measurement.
{"formula": "C10H4Cl4O2", "space_group": "I4_1/a", "property": "electric field gradients and quadrupole couplings", "method": {"name": "r²SCAN+rVV10", "program": "dft", "known_error": "In our tests on 74 crystals, 83 quadrupole couplings of various elements lay typically 10% from the measured ones, and within 25% four times in five, though small ones can be far off."}, "notes": ["The gradients are for atoms at rest. Vzz is the tensor's principal value of largest size. A coupling is the size of eQVzz/h, for the isotope's tabulated quadrupole moment Q (Stone, IAEA, INDC(NDS)-0833, 2021). A site's number counts its element's sites in the structure's order.", "Our tests had no ²H. Where water or a CH₃, NH₃ or NH₄ group turns, a measured coupling is an average, and can be far smaller.", "The remaining notes are on the crystal's structure and ground state.", "In a crystal of molecules, the gap in r²SCAN+rVV10 was typically 35 to 45% narrower than by G₀W₀ in our tests."], "caution": "Some of these results are doubtful; see the notes after them.", "values": {"sites": {"C1": {"Vzz_1e21_V_per_m2": 2.72, "asymmetry": 0.73}, "C2": {"Vzz_1e21_V_per_m2": 2.36, "asymmetry": 0.05}, "C3": {"Vzz_1e21_V_per_m2": 2.68, "asymmetry": 0.82}, "C4": {"Vzz_1e21_V_per_m2": -1.74, "asymmetry": 0.05}, "C5": {"Vzz_1e21_V_per_m2": -2.68, "asymmetry": 0.16}, "H1": {"Vzz_1e21_V_per_m2": 2.91, "asymmetry": 0.19, "isotope": "2H", "quadrupole_coupling_size_MHz": 0.201, "highest_NQR_line_MHz": 0.16}, "H2": {"Vzz_1e21_V_per_m2": 3.19, "asymmetry": 0.01, "isotope": "2H", "quadrupole_coupling_size_MHz": 0.221, "highest_NQR_line_MHz": 0.166}, "O": {"Vzz_1e21_V_per_m2": 16.8, "asymmetry": 0.92, "isotope": "17O", "quadrupole_coupling_size_MHz": 10.4, "highest_NQR_line_MHz": 2.78}, "Cl1": {"Vzz_1e21_V_per_m2": 37.1, "asymmetry": 0.16, "Vzz_axis": "towards a neighbouring C", "isotope": "35Cl", "quadrupole_coupling_size_MHz": 73.2, "highest_NQR_line_MHz": 36.8}, "Cl2": {"Vzz_1e21_V_per_m2": 36.8, "asymmetry": 0.17, "Vzz_axis": "towards a neighbouring C", "isotope": "35Cl", "quadrupole_coupling_size_MHz": 72.7, "highest_NQR_line_MHz": 36.5}}}, "structure": {"origin_choice": 2, "cell": {"a": 16.443, "c": 8.557}, "sites": [["C", "16f", 0.0178, 0.0652, 0.3957], ["C", "16f", 0.0494, 0.4224, 0.5149], ["C", "16f", 0.0623, 0.4977, 0.6144], ["C", "16f", 0.1258, 0.4009, 0.4374], ["C", "16f", 0.1312, 0.0598, 0.8669], ["H", "16f", 0.0656, 0.3145, 0.6211], ["H", "16f", 0.1142, 0.0026, 0.9157], ["O", "16f", 0.0249, 0.359, 0.6182], ["Cl", "16f", 0.0351, 0.1474, 0.2768], ["Cl", "16f", 0.138, 0.4865, 0.7504]], "relaxed_in": "r²SCAN+rVV10", "starting_structure": "a measured one from the Crystallography Open Database"}, "ground_state": {"method": "r²SCAN+rVV10", "program": "dft", "energy_above_hull_meV_per_atom": 520, "magnetic_order": "none"}, "notes_on_the_results": {"notes": ["By Löwdin's projections, Cl1's p orbital along the axis of Vzz holds 1.25 electrons, and the two across it 1.93 each on average; Cl2's p orbital along the axis of Vzz holds 1.25 electrons, and the two across it 1.92 each on average. These counts move charge from anions to cations, so they compare only between sites with like neighbours, and to about 0.03 electron. In our tests such counts followed large changes of a gradient, but not always those of about 10%.", "Where the asymmetry is near 1, Vzz's sign and axis say little.", "The remaining notes are on the crystal's structure and ground state.", "Its volume ends 7% smaller than in the measured structure from which it began. The calculation leaves out thermal and zero-point expansion."]}, "run_times": {"this_property": ["r²SCAN+rVV10 single point with electric field gradients (80 atoms, 45 k-points): 34 s on 16 vCPUs (Intel Xeon).", "r²SCAN+rVV10 single point (80 atoms, 45 k-points): 69 s on 16 vCPUs (Intel Xeon).", "Together these used 27 vCPU-minutes."]}}